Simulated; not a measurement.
{"material": "amorphous Tb₀.₈Si₀.₂O₀.₉₇N₀.₄₂ on monolayer MoS₂", "family": "amorphous insulators on monolayer channels", "design": {"channel": "MoS2", "host": "Tb", "guest": "Si", "share": 0.2, "nitrogen": 0.3}, "what": "one cell of amorphous Tb₀.₈Si₀.₂O₀.₉₇N₀.₄₂", "formula": "Tb34N18O42Si9", "method": "Quenched from the melt with the learned potential PET-MAD, which also gave the vibrations, and relaxed with its cell in r²SCAN (our DFT code). The gap with vibrations is from one snapshot, so its difference from the gap at rest is noisy. A gap is at Γ. It passes over one filled level for every 20 anions, and up to as many empty ones that are spread over fewer than ten atoms. The optical permittivity is from r²SCAN in VASP.", "check_against_measurements": {"summary": "This method failed its check, against 20 barriers for holes by photoemission on MoS₂ and WS₂ of one or more layers. A change of insulator was 1.31 eV off (root mean square), where 0.5 was allowed and predicting no change gives 1.28. The values were 1.0 eV off, and the worst, one each of TiO₂ and ZnO, 2.5 eV. Three changes of channel on silica were 0.95 eV off, against 0.57. Six conduction edges by internal photoemission were from 0.4 eV too low to 1.4 eV too high. These figures are from before hydrogen was tethered to the anions in the melt. The channel's gap, which the barrier for electrons subtracts, is unchecked, as are the density, the permittivity and the bonds.", "properties": {}}, "known_limit": "Where our DFT code holds a lanthanide's 4f shell in the core, it uses pslibrary's PAW files with an added f projector. That projector was set by agreement with VASP, so a repeat in VASP isn't wholly independent.", "caveats": ["The learned potential treated Tb as Y. DFT has Tb with its 4f shell in the core, so the edges leave out any 4f levels.", "By our own rule, a cell is partly crystallised if its cations' strongest Bragg peak is over half a perfect crystal's. Glassy ones have 0.15 to 0.4 of it, and some lie between.", "The hybrid's gaps of these glasses can miss those of real films by about 2 eV either way. Silica's is 9.9 eV against a measured 8.9 (Afanas'ev and Stesmans, 2000)."], "quench_ps": 14.1, "partly_crystallised": false, "density_g_cm3": 6.829, "optical_permittivity_zz": 4.139, "gap_ev": {"r2scan": 2.447, "hse06": 3.246, "dielectric_dependent_pbe0": 3.907, "dielectric_dependent_pbe0_with_vibrations": 4.057}, "cations": {"Si": {"anions_around": 4.0, "median_bond_angstrom": 1.678}, "Tb": {"anions_around": 5.824, "median_bond_angstrom": 2.328}}, "largest_force_left_ev_angstrom": 0.042, "structure_from_learned_potential": {"lattice_angstrom": [[11.678, 0.0, 0.0], [0.0, 11.678, 0.0], [0.0, 0.0, 11.678]], "sites_fractional": [["O", 0.5347, 0.6596, 0.9347], ["Tb", 0.357, 0.266, 0.1895], ["Tb", 0.957, 0.0469, 0.6903], ["Tb", 0.5845, 0.4733, 0.2602], ["O", 0.778, 0.1041, 0.0525], ["O", 0.865, 0.2159, 0.7535], ["Tb", 0.7321, 0.5953, 0.8093], ["Tb", 0.9833, 0.7027, 0.2337], ["Si", 0.247, 0.7057, 0.5513], ["Tb", 0.0875, 0.5278, 0.0375], ["O", 0.0228, 0.9948, 0.0819], ["N", 0.0094, 0.3009, 0.4196], ["Tb", 0.9361, 0.3478, 0.6108], ["Tb", 0.7009, 0.9813, 0.9362], ["O", 0.3738, 0.2732, 0.8425], ["O", 0.2502, 0.4279, 0.1252], ["O", 0.3365, 0.1985, 0.5916], ["O", 0.126, 0.818, 0.2829], ["Tb", 0.1977, 0.1799, 0.4596], ["O", 0.2958, 0.8946, 0.115], ["Tb", 0.7197, 0.0578, 0.4323], ["Si", 0.4443, 0.3697, 0.7705], ["O", 0.5844, 0.1505, 0.5079], ["O", 0.38, 0.6918, 0.5859], ["N", 0.703, 0.5382, 0.0071], ["Tb", 0.9093, 0.1762, 0.9313], ["O", 0.3576, 0.4564, 0.7025], ["Tb", 0.4683, 0.3067, 0.4685], ["O", 0.141, 0.0437, 0.6187], ["Tb", 0.9375, 0.817, 0.9368], ["N", 0.2964, 0.3093, 0.3649], ["O", 0.5942, 0.1152, 0.8229], ["Tb", 0.056, 0.91, 0.4472], ["N", 0.87, 0.7118, 0.8024], ["Tb", 0.9522, 0.7013, 0.6405], ["N", 0.1611, 0.7223, 0.6674], ["N", 0.0501, 0.0724, 0.3544], ["Tb", 0.4872, 0.9679, 0.202], ["O", 0.0081, 0.691, 0.0591], ["Tb", 0.4852, 0.1071, 0.66], ["N", 0.7847, 0.8543, 0.0589], ["Tb", 0.1643, 0.4971, 0.6845], ["Tb", 0.2633, 0.9127, 0.6941], ["O", 0.4964, 0.7767, 0.1593], ["Tb", 0.172, 0.0107, 0.2154], ["O", 0.001, 0.5201, 0.6078], ["Si", 0.3551, 0.9329, 0.4472], ["O", 0.1091, 0.3197, 0.677], ["O", 0.4957, 0.1465, 0.121], ["Si", 0.7809, 0.4184, 0.0486], ["O", 0.2056, 0.5991, 0.4767], ["N", 0.4772, 0.4837, 0.091], ["Tb", 0.3064, 0.7517, 0.2486], ["N", 0.6099, 0.664, 0.6615], ["O", 0.7326, 0.6928, 0.2863], ["N", 0.834, 0.1685, 0.3011], ["O", 0.3515, 0.5636, 0.2699], ["N", 0.3081, 0.0335, 0.3576], ["N", 0.4213, 0.9422, 0.5775], ["Tb", 0.2215, 0.1923, 0.7473], ["N", 0.771, 0.4444, 0.6822], ["N", 0.3163, 0.0324, 0.8273], ["O", 0.3254, 0.7504, 0.8211], ["O", 0.9256, 0.4114, 0.0476], ["O", 0.2946, 0.6484, 0.0764], ["Tb", 0.6936, 0.3009, 0.7779], ["Tb", 0.5361, 0.7909, 0.5368], ["Tb", 0.8614, 0.9908, 0.1816], ["Tb", 0.4514, 0.6184, 0.7504], ["N", 0.7427, 0.3916, 0.1881], ["O", 0.8719, 0.995, 0.8535], ["Si", 0.3465, 0.5307, 0.1313], ["Tb", 0.6997, 0.5448, 0.5448], ["O", 0.2406, 0.8353, 0.4854], ["Si", 0.9465, 0.1688, 0.3963], ["O", 0.2543, 0.1316, 0.0878], ["Si", 0.5571, 0.5205, 0.975], ["O", 0.6542, 0.021, 0.2605], ["O", 0.8858, 0.126, 0.5227], ["Si", 0.7826, 0.7726, 0.392], ["Tb", 0.6714, 0.2049, 0.1836], ["O", 0.6927, 0.8606, 0.4525], ["Tb", 0.4436, 0.1164, 0.9431], ["N", 0.1524, 0.5801, 0.8593], ["O", 0.8314, 0.6792, 0.4831], ["O", 0.8874, 0.8521, 0.3382], ["O", 0.5257, 0.3061, 0.6747], ["O", 0.7506, 0.3123, 0.9598], ["O", 0.4332, 0.8411, 0.3705], ["Tb", 0.4034, 0.798, 0.9908], ["O", 0.5286, 0.3014, 0.2843], ["O", 0.522, 0.9451, 0.9987], ["O", 0.1302, 0.8356, 0.8673], ["Tb", 0.1907, 0.4667, 0.3447], ["Tb", 0.6687, 0.7216, 0.1082], ["Si", 0.1845, 0.7119, 0.8164], ["N", 0.5384, 0.4503, 0.8486], ["N", 0.0413, 0.5254, 0.242], ["O", 0.9511, 0.8862, 0.5932], ["Tb", 0.1729, 0.0076, 0.9578], ["O", 0.0745, 0.1256, 0.8531], ["O", 0.5662, 0.4699, 0.444], ["Tb", 0.9227, 0.3759, 0.2565]]}, "structure_after_r2scan": {"lattice_angstrom": [[11.602, 0.103, 0.106], [0.103, 11.708, -0.076], [0.106, -0.076, 11.783]], "sites_fractional": [["O", 0.5434, 0.6602, 0.9242], ["Tb", 0.3429, 0.2665, 0.2017], ["Tb", 0.9554, 0.044, 0.6934], ["Tb", 0.5696, 0.4794, 0.2613], ["O", 0.7698, 0.105, 0.0538], ["O", 0.8619, 0.2146, 0.7505], ["Tb", 0.7385, 0.603, 0.8036], ["Tb", 0.9783, 0.694, 0.2408], ["Si", 0.2474, 0.7128, 0.5445], ["Tb", 0.0944, 0.5214, 0.0427], ["O", 0.0217, 0.9873, 0.0841], ["N", 0.0004, 0.3027, 0.4251], ["Tb", 0.9416, 0.3472, 0.6157], ["Tb", 0.6965, 0.9802, 0.937], ["O", 0.3738, 0.2778, 0.8381], ["O", 0.2618, 0.4188, 0.1061], ["O", 0.3338, 0.2039, 0.5956], ["O", 0.1208, 0.8134, 0.2856], ["Tb", 0.2025, 0.1703, 0.4598], ["O", 0.3025, 0.8815, 0.1331], ["Tb", 0.7167, 0.0583, 0.4315], ["Si", 0.4456, 0.3719, 0.7675], ["O", 0.5802, 0.158, 0.5033], ["O", 0.3796, 0.6899, 0.5794], ["N", 0.713, 0.5363, 0.9931], ["Tb", 0.9009, 0.1796, 0.9305], ["O", 0.3605, 0.4582, 0.697], ["Tb", 0.4598, 0.3169, 0.4732], ["O", 0.141, 0.0546, 0.6268], ["Tb", 0.9424, 0.8127, 0.9395], ["N", 0.2794, 0.3188, 0.3777], ["O", 0.5932, 0.1182, 0.8237], ["Tb", 0.0509, 0.911, 0.443], ["N", 0.8832, 0.7105, 0.7976], ["Tb", 0.9619, 0.6972, 0.633], ["N", 0.1664, 0.7145, 0.666], ["N", 0.0525, 0.0752, 0.3553], ["Tb", 0.4818, 0.9623, 0.2017], ["O", 0.0002, 0.6826, 0.0657], ["Tb", 0.486, 0.1119, 0.6602], ["N", 0.7822, 0.8543, 0.056], ["Tb", 0.1705, 0.4957, 0.706], ["Tb", 0.2647, 0.9162, 0.6948], ["O", 0.5092, 0.769, 0.1581], ["Tb", 0.1717, 0.001, 0.2145], ["O", 0.039, 0.511, 0.573], ["Si", 0.3565, 0.9348, 0.4465], ["O", 0.0933, 0.3333, 0.7217], ["O", 0.4879, 0.1459, 0.1271], ["Si", 0.7802, 0.4151, 0.043], ["O", 0.2104, 0.6389, 0.4367], ["N", 0.4872, 0.4873, 0.0784], ["Tb", 0.2997, 0.7299, 0.2638], ["N", 0.6163, 0.6671, 0.6565], ["O", 0.749, 0.6957, 0.2839], ["N", 0.8331, 0.1702, 0.3024], ["O", 0.3742, 0.5473, 0.2618], ["N", 0.3145, 0.0356, 0.356], ["N", 0.4258, 0.9455, 0.5742], ["Tb", 0.2176, 0.1951, 0.7503], ["N", 0.7834, 0.4519, 0.6778], ["N", 0.3152, 0.0385, 0.8261], ["O", 0.3282, 0.7552, 0.8213], ["O", 0.9272, 0.396, 0.0435], ["O", 0.29, 0.6412, 0.0854], ["Tb", 0.6927, 0.3054, 0.7734], ["Tb", 0.5353, 0.7886, 0.5306], ["Tb", 0.8552, 0.9896, 0.1799], ["Tb", 0.456, 0.6212, 0.7457], ["N", 0.7375, 0.3935, 0.1814], ["O", 0.87, 0.9954, 0.8561], ["Si", 0.3535, 0.5219, 0.1255], ["Tb", 0.7077, 0.5468, 0.5381], ["O", 0.2389, 0.8514, 0.4958], ["Si", 0.9443, 0.169, 0.3986], ["O", 0.2498, 0.1255, 0.09], ["Si", 0.5655, 0.5217, 0.9649], ["O", 0.6521, 0.0222, 0.2617], ["O", 0.8855, 0.1181, 0.5212], ["Si", 0.7871, 0.7765, 0.3918], ["Tb", 0.6607, 0.2053, 0.1888], ["O", 0.6916, 0.8609, 0.4512], ["Tb", 0.4396, 0.1206, 0.9468], ["N", 0.1544, 0.5915, 0.8681], ["O", 0.8404, 0.6827, 0.4785], ["O", 0.8866, 0.8609, 0.3401], ["O", 0.528, 0.3074, 0.6706], ["O", 0.7468, 0.3117, 0.9533], ["O", 0.4278, 0.8344, 0.3701], ["Tb", 0.4049, 0.7882, 0.0004], ["O", 0.5159, 0.3082, 0.2866], ["O", 0.5114, 0.9459, 0.9993], ["O", 0.1295, 0.8421, 0.8601], ["Tb", 0.1368, 0.4594, 0.399], ["Tb", 0.6803, 0.712, 0.1078], ["Si", 0.1881, 0.7174, 0.8148], ["N", 0.5415, 0.4522, 0.8393], ["N", 0.0379, 0.5141, 0.2468], ["O", 0.9575, 0.8806, 0.5978], ["Tb", 0.1687, 0.0118, 0.9568], ["O", 0.0698, 0.1253, 0.8564], ["O", 0.5662, 0.476, 0.4477], ["Tb", 0.9174, 0.361, 0.2439]]}, "run_times": ["r²SCAN and HSE06 on the channel in our DFT code, 2 runs (3 to 12 atoms): 8 to 30 s each on 16 vCPUs (AMD EPYC, Intel Xeon).", "melt, quench and vibrations of the glass with PET-MAD, 6 runs (103 atoms): 1,959 to 2,384 s each on 4 vCPUs (AMD EPYC).", "r²SCAN relaxation of the glass in our DFT code, 6 runs (103 atoms): 159 to 910 s each on 16 vCPUs (AMD EPYC, Intel Xeon).", "levels of the glass in our DFT code, once with HSE06 and twice with dielectric-dependent PBE0, 6 runs (103 atoms): 219 to 368 s each on 16 vCPUs (AMD EPYC).", "melt and quench of the film with PET-MAD, 16 runs (131 atoms): 889 to 2,569 s each on 4 vCPUs (AMD EPYC, Intel Xeon).", "relaxation of the sheet on the film with PET-MAD and D3, 16 runs (167 atoms): 389 to 765 s each on 4 vCPUs (AMD EPYC).", "r²SCAN+rVV10 relaxation of the stack in our DFT code, 16 runs (167 atoms): 89 to 169 s each on 16 vCPUs (AMD EPYC, Intel Xeon)."]}